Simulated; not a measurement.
{"formula": "KNaCuSi4O10", "space_group": "P-1", "property": "surface energy and band edges", "of": {"face": "(0 1 -1)", "termination": "half a plane of O, with Si at 1.57 Å, O at 1.93 Å, half a plane of O at 2.11 Å and O at 2.36 Å beneath it as cut"}, "method": {"name": "r²SCAN on a slab, with HSE06 for the band edges that are marked so", "program": "dft", "known_error": "Magnets with a gap are untested, and on ten faces of other crystals ionisation energies were on average 0.8 eV too low in r²SCAN and 0.4 eV off in HSE06, and up to 1.7 and 1.1 too low."}, "notes": ["The slab was started in the crystal's magnetic order, and no other was tried at the face.", "The band edges are the crystal's own, and leave out the face's states in the gap.", "The moments are sizes, for each element's outermost atoms, however deep those lie. Each is within a sphere whose radius is about 0.4 of its atom's shortest bond, so a change in that bond at the face changes the value by that alone.", "The cut isn't flat, but goes round some atoms.", "The cut breaks 8.9 K–O (2.72 to 3.08 Å), 5.9 Na–O (2.45 to 2.80 Å) and 3.0 Cu–O (1.95 Å) bonds per nm², for the two new faces together.", "The slab's atoms weren't shaken in DFT, so any distortion that orders the orbitals at the face may have been missed. In our tests with a U on six faces whose ions have a choice of orbitals, shaking lowered two surface energies, by 12 and 23%.", "The slab is bare and stoichiometric. A learned potential (PET-OMat) chose its cut and starting positions, from which r²SCAN relaxed it, with its middle held. A reconstruction may have been missed.", "The remaining notes are on the crystal's structure and ground state.", "r²SCAN can choose the wrong magnetic order, or give one to a crystal that really has none."], "caution": "Some of these results are doubtful; see the notes after them.", "values": {"surface_energy_J_per_m2": 0.54, "ionisation_energy_eV": 5.96, "electron_affinity_eV": 3.89, "ionisation_energy_hse06_eV": 7.2, "electron_affinity_hse06_eV": 2.69, "gap_at_face_eV": 1.08, "filled_surface_states_above_valence_top_eV": 0.24, "empty_surface_states_below_conduction_bottom_eV": 0.74, "tensile_surface_stress_averaged_over_directions_N_per_m": 0.6, "outer_atoms_move_out_from_slab_middle_A": {"O": -0.05}, "moment_within_spheres_of_topmost_atoms_μB": {"Cu": 0.67}, "their_moment_within_spheres_in_the_crystal_μB": {"Cu": 0.72}}, "structure": {"cell": {"a": 6.975, "b": 7.976, "c": 9.788, "alpha": 105.4, "beta": 99.36, "gamma": 114.07}, "sites": [["K", "2i", 0.1744, 0.2942, 0.4976], ["Na", "2i", 0.1653, 0.6255, 0.9084], ["Cu", "2i", 0.3307, 0.3665, 0.0866], ["Si", "2i", 0.0636, 0.8533, 0.223], ["Si", "2i", 0.3083, 0.6721, 0.357], ["Si", "2i", 0.3449, 0.1127, 0.7778], ["Si", "2i", 0.461, 0.7834, 0.7099], ["O", "2i", 0.055, 0.3044, 0.942], ["O", "2i", 0.0921, 0.066, 0.7057], ["O", "2i", 0.13, 0.7552, 0.3383], ["O", "2i", 0.2096, 0.453, 0.2428], ["O", "2i", 0.2819, 0.0526, 0.2433], ["O", "2i", 0.3253, 0.898, 0.7708], ["O", "2i", 0.3624, 0.6814, 0.528], ["O", "2i", 0.4216, 0.6079, 0.768], ["O", "2i", 0.462, 0.1688, 0.6533], ["O", "2i", 0.4646, 0.2828, 0.9374]], "relaxed_in": "r²SCAN", "starting_structure": "a measured one from the Crystallography Open Database", "slab": {"atoms": 102, "thickness_A": 20.2, "surface_cell": {"a": 6.98, "b": 9.95, "gamma": 102.4}}}, "ground_state": {"method": "r²SCAN", "program": "dft", "energy_above_hull_meV_per_atom": 1, "magnetic_order": "ferromagnetic", "kind_of_order_is_decided_in_this_method": false}, "notes_on_the_results": {"notes": ["Relaxing moves K atoms by up to 2.8 Å, so the values are of a face that has rearranged, and may no longer end as it was cut.", "The remaining notes are on the crystal's structure and ground state.", "The magnetic order is undecided, since the lowest states are too close to rank with confidence.", "The gap depends on the order: in r²SCAN and on the same k-points, another state, with opposed spins and no net moment, has a gap that is 0.09 eV wider.", "Without a U, the gap in r²SCAN of a compound with moments on an open d shell can be several times too narrow."]}, "run_times": {"this_property": ["The learned potential PET-OMat, first guess at the structure, which DFT may not use (34 atoms): 20 s on 4 vCPUs (Intel Xeon).", "The learned potential PET-OMat, screening and relaxations of candidate slabs, 4 runs: from 2.1 min (at most 96 atoms, 1 face) to 17 min (at most 200 atoms, 9 faces) on 16 vCPUs, summing to 29 min.", "r²SCAN relaxation in a fixed cell, 6 runs (spin-polarised, cell with vacuum): from 1.9 min (68 atoms, 9 k-points, 10 steps) to 4.1 min (102 atoms, 12 k-points, 12 steps) on 16 vCPUs, summing to 16 min.", "r²SCAN single point, 12 runs (spin-polarised): from 13 s (34 atoms, 36 k-points) to 1.8 min (102 atoms, 15 k-points, cell with vacuum) on 16 vCPUs, summing to 9.7 min.", "r²SCAN single point with band energies, 4 runs (spin-polarised): from 13 s (34 atoms, 18 k-points, bands at 1 k-point) to 3.4 min (102 atoms, 9 k-points, bands at 20 k-points, cell with vacuum) on 16 vCPUs, summing to 9.5 min.", "HSE06 single point with band energies (34 atoms, 18 k-points, bands at 3 k-points, spin-polarised): 66 s on 16 vCPUs (AMD EPYC).", "HSE06 single point, 3 runs (68 atoms, spin-polarised, cell with vacuum): from 2.7 min (4 k-points) to 5.8 min (6 k-points) on 16 vCPUs, summing to 12 min.", "Together these used 21 vCPU-hours.", "These runs were for 3 cuts of its faces together."]}}